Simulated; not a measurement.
{"series": "The ions of Hf(OH)2X2, in the gas", "what_changes": "the ligand X", "about": "These values are gathered from the members' own records, and the series may have further members that aren't given here. A pair of members is compared in the methods that have both. The methods disagree on it if two put it in opposite orders, each by more than any stated margin, and it's otherwise too close to tell if one is within that margin. Signs are counted likewise. A percentage is null where the mean size is within the margin. Agreement between methods doesn't show that they're right.", "quantities": [{"quantity": "the vertical ionisation energy, in eV", "methods_and_checks": ["Single points in PySCF, in a triple-zeta basis with diffuse functions (quadruple zeta for CCSD(T)), on ωB97X-D3(BJ) structures, with a shared spin–orbit shift and, unless the value is vertical, zero-point energy. A member may never have been made. The check that follows covers only the members that are marked as within it. On 24 measured vertical ionisation energies of transition metals' compounds (d⁰ and d¹⁰ halides and oxides, metallocenes and two carbonyls), ωB97M-V is off by a mean of 0.22 eV (2.3%), which passes the limit of 5% that was set beforehand, as do its trends."], "members": [{"member": "HfCp2(OH)2 (X = Cp)", "ωB97M-V": 8.44, "PBE0-D3(BJ)": 8.12, "r²SCAN-D4": 7.92, "B2GP-PLYP-D3(BJ)": 8.27}, {"member": "HfF2(OH)2 (X = F)", "ωB97M-V": 12.2, "PBE0-D3(BJ)": 11.78, "r²SCAN-D4": 11.44, "B2GP-PLYP-D3(BJ)": 12.2, "CCSD(T)": 12.35}, {"member": "HfCl2(OH)2 (X = Cl)", "ωB97M-V": 11.37, "PBE0-D3(BJ)": 10.94, "r²SCAN-D4": 10.64, "B2GP-PLYP-D3(BJ)": 11.26, "CCSD(T)": 11.45}, {"member": "Hf(NMe2)2(OH)2 (X = NMe2, dimethylamido)", "ωB97M-V": 7.72, "PBE0-D3(BJ)": 7.31, "r²SCAN-D4": 7.07, "B2GP-PLYP-D3(BJ)": 7.56}], "agreement": {"margin": 0.05, "all methods": {"on_each_member's_sign": {"agree": 4, "disagree": 0}, "on_each_pair's_order": {"agree": 6, "disagree": 0}}, "PBE0-D3(BJ) against ωB97M-V": {"on_each_member's_sign": {"agree": 4, "disagree": 0}, "on_each_pair's_order": {"agree": 6, "disagree": 0}, "mean_difference": -0.395, "mean_absolute_difference_as_percent_of_the_mean_size": 4.0, "mean_absolute_difference_in_changes_between_members_as_percent_of_their_mean_size": 2.1}, "r²SCAN-D4 against ωB97M-V": {"on_each_member's_sign": {"agree": 4, "disagree": 0}, "on_each_pair's_order": {"agree": 6, "disagree": 0}, "mean_difference": -0.665, "mean_absolute_difference_as_percent_of_the_mean_size": 6.7, "mean_absolute_difference_in_changes_between_members_as_percent_of_their_mean_size": 4.9}, "B2GP-PLYP-D3(BJ) against ωB97M-V": {"on_each_member's_sign": {"agree": 4, "disagree": 0}, "on_each_pair's_order": {"agree": 6, "disagree": 0}, "mean_difference": -0.11, "mean_absolute_difference_as_percent_of_the_mean_size": 1.1, "mean_absolute_difference_in_changes_between_members_as_percent_of_their_mean_size": 3.4}, "CCSD(T) against ωB97M-V": {"on_each_member's_sign": {"agree": 2, "disagree": 0}, "on_each_pair's_order": {"agree": 1, "disagree": 0}, "mean_difference": 0.115, "mean_absolute_difference_as_percent_of_the_mean_size": 1.0, "mean_absolute_difference_in_changes_between_members_as_percent_of_their_mean_size": 8.4}}}, {"quantity": "the adiabatic ionisation energy, in eV", "methods_and_checks": ["Single points in PySCF, in a triple-zeta basis with diffuse functions (quadruple zeta for CCSD(T)), on ωB97X-D3(BJ) structures, with a shared spin–orbit shift and, unless the value is vertical, zero-point energy. A member may never have been made. Each ion has the lowest form that any start reached. Other isomers weren't searched for, and may lie lower. The check that follows covers only the members that are marked as within it. On 23 measured adiabatic ionisation energies of transition metals' compounds (small oxides, carbonyls, Cp compounds and three monofluorides), ωB97M-V is off by a mean of 0.22 eV (2.9%), which passes the limit of 5% that was set beforehand, as do its trends."], "members": [{"member": "HfCp2(OH)2 (X = Cp)", "ωB97M-V": 7.78, "PBE0-D3(BJ)": 7.59, "r²SCAN-D4": 7.46, "B2GP-PLYP-D3(BJ)": 7.75}, {"member": "HfF2(OH)2 (X = F)", "ωB97M-V": 11.44, "PBE0-D3(BJ)": 11.19, "r²SCAN-D4": 11.05, "B2GP-PLYP-D3(BJ)": 11.51, "CCSD(T)": 11.6}, {"member": "HfCl2(OH)2 (X = Cl)", "ωB97M-V": 10.68, "PBE0-D3(BJ)": 10.5, "r²SCAN-D4": 10.48, "B2GP-PLYP-D3(BJ)": 10.68, "CCSD(T)": 10.8}, {"member": "Hf(NMe2)2(OH)2 (X = NMe2, dimethylamido)", "ωB97M-V": 7.13, "PBE0-D3(BJ)": 6.86, "r²SCAN-D4": 6.69, "B2GP-PLYP-D3(BJ)": 7.08}], "agreement": {"margin": 0.05, "all methods": {"on_each_member's_sign": {"agree": 4, "disagree": 0}, "on_each_pair's_order": {"agree": 6, "disagree": 0}}, "PBE0-D3(BJ) against ωB97M-V": {"on_each_member's_sign": {"agree": 4, "disagree": 0}, "on_each_pair's_order": {"agree": 6, "disagree": 0}, "mean_difference": -0.222, "mean_absolute_difference_as_percent_of_the_mean_size": 2.4, "mean_absolute_difference_in_changes_between_members_as_percent_of_their_mean_size": 2.1}, "r²SCAN-D4 against ωB97M-V": {"on_each_member's_sign": {"agree": 4, "disagree": 0}, "on_each_pair's_order": {"agree": 6, "disagree": 0}, "mean_difference": -0.337, "mean_absolute_difference_as_percent_of_the_mean_size": 3.6, "mean_absolute_difference_in_changes_between_members_as_percent_of_their_mean_size": 5.0}, "B2GP-PLYP-D3(BJ) against ωB97M-V": {"on_each_member's_sign": {"agree": 4, "disagree": 0}, "on_each_pair's_order": {"agree": 6, "disagree": 0}, "mean_difference": -0.0025, "mean_absolute_difference_as_percent_of_the_mean_size": 0.4, "mean_absolute_difference_in_changes_between_members_as_percent_of_their_mean_size": 2.5}, "CCSD(T) against ωB97M-V": {"on_each_member's_sign": {"agree": 2, "disagree": 0}, "on_each_pair's_order": {"agree": 1, "disagree": 0}, "mean_difference": 0.14, "mean_absolute_difference_as_percent_of_the_mean_size": 1.3, "mean_absolute_difference_in_changes_between_members_as_percent_of_their_mean_size": 5.3}}}, {"quantity": "the adiabatic electron affinity, in eV", "methods_and_checks": ["Single points in PySCF, in a triple-zeta basis with diffuse functions (quadruple zeta for CCSD(T)), on ωB97X-D3(BJ) structures, with a shared spin–orbit shift and, unless the value is vertical, zero-point energy. A member may never have been made. Each ion has the lowest form that any start reached. Other isomers weren't searched for, and may lie lower. The check that follows covers only the members that are marked as within it. On 36 measured adiabatic electron affinities of transition metals' compounds (mostly oxides and carbonyls, with only two halides), ωB97M-V is off by a mean of 0.20 eV (9.8%), which passes the limit of 12% that was set beforehand, as do its trends."], "members": [{"member": "HfCp2(OH)2 (X = Cp)", "note": "In ωB97M-V the anion lies above the neutral and a free electron, so it's at best metastable. HfCp2(OH)2⁻ holds its electron so weakly that more diffuse functions might bind it markedly more.", "ωB97M-V": -0.52, "PBE0-D3(BJ)": -0.42, "r²SCAN-D4": -0.37, "B2GP-PLYP-D3(BJ)": -0.51}, {"member": "HfF2(OH)2 (X = F)", "note": "In ωB97M-V the anion lies above the neutral and a free electron, so it's at best metastable.", "ωB97M-V": -0.3, "PBE0-D3(BJ)": -0.22, "r²SCAN-D4": -0.19, "B2GP-PLYP-D3(BJ)": -0.26, "CCSD(T)": -0.21}, {"member": "HfCl2(OH)2 (X = Cl)", "ωB97M-V": 0.2, "PBE0-D3(BJ)": 0.22, "r²SCAN-D4": 0.26, "B2GP-PLYP-D3(BJ)": 0.16, "CCSD(T)": 0.22}, {"member": "Hf(NMe2)2(OH)2 (X = NMe2, dimethylamido)", "note": "No form of Hf(NMe2)2(OH)2⁻ was found that holds its electron and lies less than 1 eV above Hf(NMe2)2(OH)2, in ωB97X-D3(BJ) and without zero-point energy."}], "agreement": {"margin": 0.05, "all methods": {"on_each_member's_sign": {"agree": 3, "disagree": 0}, "on_each_pair's_order": {"agree": 3, "disagree": 0}}, "PBE0-D3(BJ) against ωB97M-V": {"on_each_member's_sign": {"agree": 3, "disagree": 0}, "on_each_pair's_order": {"agree": 3, "disagree": 0}, "mean_difference": 0.0667, "mean_absolute_difference_as_percent_of_the_mean_size": 19.6, "mean_absolute_difference_in_changes_between_members_as_percent_of_their_mean_size": 11.1}, "r²SCAN-D4 against ωB97M-V": {"on_each_member's_sign": {"agree": 3, "disagree": 0}, "on_each_pair's_order": {"agree": 3, "disagree": 0}, "mean_difference": 0.107, "mean_absolute_difference_as_percent_of_the_mean_size": 31.4, "mean_absolute_difference_in_changes_between_members_as_percent_of_their_mean_size": 12.5}, "B2GP-PLYP-D3(BJ) against ωB97M-V": {"on_each_member's_sign": {"agree": 3, "disagree": 0}, "on_each_pair's_order": {"agree": 3, "disagree": 0}, "mean_difference": 0.00333, "mean_absolute_difference_as_percent_of_the_mean_size": 8.8, "mean_absolute_difference_in_changes_between_members_as_percent_of_their_mean_size": 11.1}, "CCSD(T) against ωB97M-V": {"on_each_member's_sign": {"agree": 2, "disagree": 0}, "on_each_pair's_order": {"agree": 1, "disagree": 0}, "mean_difference": 0.055, "mean_absolute_difference_as_percent_of_the_mean_size": 22.0, "mean_absolute_difference_in_changes_between_members_as_percent_of_their_mean_size": 14.0}}}, {"quantity": "the peak of the total cross section for ionisation by electrons, in Å²", "methods_and_checks": ["The binary-encounter-Bethe (BEB) model, on PySCF's Hartree–Fock orbitals with its threshold moved to DFT's ionisation energy, or on G₀W₀'s levels from ωB97X-D3(BJ). Both have core potentials beyond Ne. On 1 measured peak cross section of a transition metal's compound, BEB on Hartree–Fock's levels is off by 0.30 Å² (2.0%), but that is too few to judge."], "members": [{"member": "HfCp2(OH)2 (X = Cp)", "BEB on Hartree–Fock's levels": 28.3, "BEB on G₀W₀'s levels": 32.8}, {"member": "HfF2(OH)2 (X = F)", "BEB on Hartree–Fock's levels": 8.63, "BEB on G₀W₀'s levels": 10.3}, {"member": "HfCl2(OH)2 (X = Cl)", "BEB on Hartree–Fock's levels": 13.0, "BEB on G₀W₀'s levels": 14.9}, {"member": "Hf(NMe2)2(OH)2 (X = NMe2, dimethylamido)", "BEB on Hartree–Fock's levels": 23.1, "BEB on G₀W₀'s levels": 26.7}], "agreement": {"BEB on G₀W₀'s levels against BEB on Hartree–Fock's levels": {"on_each_member's_sign": {"agree": 4, "disagree": 0}, "on_each_pair's_order": {"agree": 6, "disagree": 0}, "mean_difference": 2.92, "mean_absolute_difference_as_percent_of_the_mean_size": 16.0, "mean_absolute_difference_in_changes_between_members_as_percent_of_their_mean_size": 14.7}}}, {"quantity": "the mean static electronic polarisability, in Å³", "methods_and_checks": ["ωB97M-V without its VV10 term, in PySCF, with all electrons in x2c-TZVPPall and diffuse functions. The polarisability is the electronic part alone, from the dipole in small static fields. The check that follows covers only the members that are marked as within it. On 16 measured polarisabilities (of hydrides, halides, three metallocenes and OsO4), ωB97M-V is off by a mean of 0.31 Å³ (3.6%), which passes the limit of 6% that was set beforehand, as do its trends."], "members": [{"member": "HfCp2(OH)2 (X = Cp)", "ωB97M-V": 21.6}, {"member": "HfF2(OH)2 (X = F)", "ωB97M-V": 6.58}, {"member": "HfCl2(OH)2 (X = Cl)", "ωB97M-V": 11.0}, {"member": "Hf(NMe2)2(OH)2 (X = NMe2, dimethylamido)", "ωB97M-V": 17.8}]}]}